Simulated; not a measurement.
{"formula": "MgCdSi2As4", "space_group": "I-4", "property": "surface energy and band edges", "of": {"face": "(1 0 1)", "terminations": ["Cd, with As at 0.84 Å beneath it as cut", "As, with Mg at 0.64 Å beneath it as cut"]}, "method": {"name": "r²SCAN on a slab", "program": "dft"}, "notes": ["The cut breaks 5.5 Cd–As (2.66 Å), 2.7 Mg–As (2.61 Å) and 2.7 Si–As (2.36 Å) bonds per nm², for the two new faces together.", "The slab's two sides differ, so its energy and stress are their means, and any pair of numbers is in the order of the terminations.", "The slab is bare and stoichiometric. A learned potential (PET-OMat) chose its cut.", "The remaining notes are on the crystal's structure and ground state.", "The gap in r²SCAN is typically 20 to 30% too narrow, by our tests."], "caution": "Some of these results are doubtful; see the notes after them.", "structure": {"cell": {"a": 5.913, "c": 10.823}, "sites": [["Mg", "2a", 0, 0, 0], ["Cd", "2c", 0, 0.5, 0.25], ["Si", "2b", 0, 0, 0.5], ["Si", "2d", 0, 0.5, 0.75], ["As", "8g", 0.2114, 0.2535, 0.6229]], "relaxed_in": "r²SCAN", "starting_structure": "a calculated one from the Open Quantum Materials Database", "slab": {"atoms": 32, "thickness_A": 20.8, "surface_cell": {"a": 5.91, "b": 6.84, "gamma": 115.6}}}, "values": {"mean_surface_energy_J_per_m2": null, "ionisation_energy_eV": null, "electron_affinity_eV": null}, "ground_state": {"method": "r²SCAN", "program": "dft", "energy_above_hull_meV_per_atom": 0, "magnetic_order": "none"}, "notes_on_the_results": {"notes": ["As cut, the slab has an electric field inside, from a polar cut or from charge that passes between its sides, and it wasn't relaxed. Another termination of this face needn't have one. Such a field tilts a slab's levels, and makes its energy depend on its thickness. So its figures are unreliable, and none is given as a value."], "on_the_method": {"known_error": "None applies, since it gives no value."}}, "run_times": {"this_property": ["The learned potential PET-OMat, first guess at the structure, which DFT may not use (8 atoms): 9 s on 4 vCPUs (AMD EPYC).", "The learned potential PET-OMat, screening and relaxations of candidate slabs, 3 runs (at most 128 atoms): from 55 s (1 face) to 3.8 min (14 faces) on 16 vCPUs (Intel Xeon), summing to 5.6 min.", "r²SCAN single point, 28 runs: from 15 s (48 atoms, 4 k-points, cell with vacuum) to 3.0 min (64 atoms, 40 k-points, cell with vacuum) on 16 vCPUs (AMD EPYC), summing to 27 min.", "r²SCAN single point, 7 runs: from 10 s (8 atoms, 54 k-points) to 41 s (24 atoms, 9 k-points, cell with vacuum) on 4 vCPUs (AMD EPYC), summing to 2.6 min.", "r²SCAN relaxation in a fixed cell, 11 runs (cell with vacuum): from 25 s (24 atoms, 9 k-points, 5 steps) to 6.9 min (64 atoms, 24 k-points, 16 steps) on 16 vCPUs (AMD EPYC), summing to 19 min.", "r²SCAN single point with band energies, 4 runs (cell with vacuum): from 43 s (40 atoms, 9 k-points, bands at 20 k-points) to 2.7 min (64 atoms, 15 k-points, bands at 22 k-points) on 16 vCPUs (AMD EPYC), summing to 7.3 min.", "r²SCAN single point with band energies (8 atoms, 4×4×4 k-mesh, bands at 1 k-point): 7 s on 4 vCPUs (AMD EPYC).", "HSE06 single point with band energies (8 atoms, 4×4×4 k-mesh, bands at 4 k-points): 26 s on 16 vCPUs (AMD EPYC).", "HSE06 single point, 5 runs (cell with vacuum): from 2.9 min (24 atoms, 4 k-points) to 53 min (48 atoms, 6 k-points) on 16 vCPUs (AMD EPYC), summing to 2.9 h.", "Together these used 63 vCPU-hours.", "These runs were for 7 cuts of its faces together."]}}